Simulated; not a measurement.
{"formula": "KNpF4", "space_group": "Cmmm", "property": "magnetic ground state among collinear orders", "method": {"name": "r²SCAN", "program": "dft", "known_error": "On compounds of Ce, Yb and the actinides in our tests, it told rightly whether a magnet has a net moment or is an antiferromagnet in 29 of 41, and gave moments to 30 of 43 that have no magnetic order."}, "notes": ["The moments are spins alone, and a site's is that within a sphere whose radius is about 0.4 of its atom's shortest bond.", "A partly filled 5f shell has several states in r²SCAN, and a calculation can end in one that is up to 0.1 eV per atom above the lowest, with another gap and another ranking of the magnetic orders.", "The moments on neptunium are the spins alone, without the orbital moment, which opposes the spin and is usually as large or larger. The real moments on neptunium, and their order, may be quite different, or they may vanish.", "r²SCAN puts the filled 5f levels of neptunium too high and the empty ones too low, so the real gap may be much wider than r²SCAN's, as it was by 1.5 to 2 eV in our tests of three dioxides."], "caution": "Some of these results are doubtful; see the notes after them.", "structure": {"cell": {"a": 5.696, "b": 5.746, "c": 6.164}, "sites": [["K", "2a", 0, 0, 0], ["Np", "2c", 0.5, 0, 0.5], ["F", "8m", 0.25, 0.25, 0.2849]], "relaxed_in": "r²SCAN", "starting_structure": "a calculated one from the Alexandria database"}, "values": {"magnetic_order": "antiferromagnetic", "kind_of_order_is_decided_in_this_method": true, "net_moment_μB_per_formula_unit": 0.0, "site_moments_μB": {"Np": [3.53, -3.53]}, "list_of_orders": [{"order": "the ground state's order (spins opposed in all of the Np–Np pairs at 4.05 Å, none at 5.75 Å and none at 6.16 Å)", "energy_meV_per_magnetic_atom": -1.8}, {"order": "spins opposed in all of the Np–Np pairs at 4.05 Å, none at 5.75 Å and all at 6.16 Å", "energy_meV_per_magnetic_atom": -1.8}, {"order": "spins opposed in half of the Np–Np pairs at 4.05 Å, all at 5.75 Å and none at 6.16 Å", "energy_meV_per_magnetic_atom": -1.1}, {"order": "spins opposed in half of the Np–Np pairs at 4.05 Å, all at 5.75 Å and all at 6.16 Å", "energy_meV_per_magnetic_atom": -0.9}, {"order": "parallel spins", "energy_meV_per_magnetic_atom": 0}]}, "ground_state": {"method": "r²SCAN", "program": "dft", "energy_above_hull_meV_per_atom": null}, "notes_on_the_results": {"notes": ["By their coarse meshes of k-points, the list's energies can be several meV off.", "The crystal's structure is within 0.1 Å of space group P4/mmm.", "Spins are opposed in all of the Np–Np pairs at 4.05 Å and in none at 5.70 Å. The spins form alternating (010) layers, 2.9 Å apart.", "This is the lowest state found from seven collinear starts. The list's distances and energies, per Np, are from rougher runs with fewer k-points, on the structure relaxed from parallel spins. With the two compared states relaxed and with the full k-points, this state lies 1.9 meV per Np below parallel spins. The list leaves out further states.", "An order of the f orbitals strains the crystal by up to 0.6% and shifts atoms by up to 0.03 Å, which is averaged out in the structure that is given.", "The gap can differ in other magnetic orders that lie close in energy.", "The f electrons can settle in several states here, and a plain start needn't reach the lowest. So after a first relaxation and search of the magnetic orders, the DFT code searched for it, on coarse settings and with no symmetry imposed. The r²SCAN structure and order were then found again, starting from that search's orbitals, which have less symmetry than the structure that is given, as the final ones may. A lower state may still exist, as in a larger cell. The starts and orders that this record tells of are the second search's. Each search of the orbitals was also tried with a negligible U, of 10⁻⁶ eV, which can change where it ends. The crystal isn't compared with competing phases, since their orbitals weren't searched in that way. The ground state wasn't run with spin–orbit coupling."]}}